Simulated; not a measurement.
{"formula": "Pd9CuSn2", "space_group": "P4/mmm", "property": "Mössbauer parameters", "of": {"nucleus": "119Sn"}, "method": {"name": "r²SCAN", "program": "dft", "known_error": "In our tests its isomer shifts missed 27 measured ones by 0.12 mm/s on average, and its splittings were typically a quarter off, and too large for tin(II)."}, "notes": ["The parameters are for atoms at rest. Velocities are for the γ ray of 23.87 keV. The splitting has the sign of eQVzz, for the excited level's tabulated quadrupole moment Q of −132 mb (Stone, IAEA, INDC(NDS)-0833, 2021).", "The isomer shift is against CaSnO₃ or SnO₂, from the density at the nucleus by a straight line that is fitted to the measured shifts of 27 sites. How well it ranks similar crystals hasn't been tested.", "Spin–orbit coupling is left out, which can move the gradients at and beside Sn. In our tests it moved some heavy elements' by next to nothing, and Bi's in Bi₂Se₃ by over half."], "values": {"sites": {"Sn": {"isomer_shift_mm_per_s": 1.6, "quadrupole_splitting_mm_per_s": 0.13, "Vzz_1e21_V_per_m2": -1.62, "asymmetry": 0, "Vzz_axis": "along c"}}}, "structure": {"cell": {"a": 3.986, "c": 11.649}, "sites": [["Pd", "1a", 0, 0, 0], ["Pd", "2e", 0, 0.5, 0.5], ["Pd", "2g", 0, 0, 0.3297], ["Pd", "4i", 0, 0.5, 0.1582], ["Cu", "1c", 0.5, 0.5, 0], ["Sn", "2h", 0.5, 0.5, 0.3255]], "relaxed_in": "r²SCAN", "starting_structure": "a calculated one from the Alexandria database"}, "ground_state": {"method": "r²SCAN", "program": "dft", "energy_above_hull_meV_per_atom": 37, "magnetic_order": "none"}, "notes_on_the_results": {"notes": ["At Sn, a coarser mesh of k-points changes the quadrupole splitting by 0.01 mm/s.", "By Löwdin's projections, Sn's valence shell holds 1.39 s and 2.51 p electrons, of which the p orbital along the axis of Vzz holds 0.86 electrons, and the two across it 0.83 each on average. These counts move charge from anions to cations, so they compare only between sites with like neighbours, and to about 0.03 electron. In our tests an imbalance of under 0.2 electron followed the gradient poorly. In a few test crystals an s electron was worth about +3.6 mm/s of shift, and a p electron −0.4."]}, "run_times": {"this_property": ["r²SCAN single point with electric field gradients (12 atoms, 1,014 k-points): 35 s on 16 vCPUs (Intel Xeon).", "r²SCAN single point with electric field gradients (12 atoms, 486 k-points): 31 s on 4 vCPUs (Intel Xeon).", "r²SCAN single point (12 atoms, 486 k-points): 35 s on 4 vCPUs (Intel Xeon).", "Together these used 14 vCPU-minutes."]}}